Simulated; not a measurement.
{"formula": "La3PuO4Cl4", "space_group": "Pmm2", "property": "relaxed structure and formation energy", "method": {"name": "r²SCAN", "program": "dft", "known_error": "On compounds of Pa to Cm in our tests, with or without rVV10, it missed over 50 measured formation enthalpies by 0.07 to 0.08 eV per atom and 147 volumes by 2.2% on average."}, "notes": ["A learned potential took the relaxation's first steps, and DFT finished it. No distortion of lower symmetry was looked for, except any that an order of spins or orbitals brings, so the crystal may be unstable against one.", "The values with spin–orbit coupling rest on a further run, with no atom moved and the spins started along c. All the others leave it out. With Pa to Cm we haven't tested the coupling's effect on the formation energy against measurement, and it can differ much between functionals and between programs.", "The hull is built from a list of measured and predicted phases of these elements, in the same method. Most of those were relaxed by a learned potential and then loosely by DFT, which in a few left the potential's cell as it was.", "In our tests the cohesive energies of Th to Cm missed by up to 1 eV per atom.", "The density takes Pu's mass number as 244.", "A label such as La1 counts that element's sites, in the structure's order.", "Our list of phases has no other structure of this formula, so none was compared.", "A partly filled 5f shell has several states in r²SCAN, and a calculation can end in one that is up to 0.1 eV per atom above the lowest, with another gap and another ranking of the magnetic orders.", "The moments on plutonium are the spins alone, without the orbital moment, which opposes the spin and is usually as large or larger. The real moments on plutonium, and their order, may be quite different, or they may vanish. With five 5f electrons plutonium's real moment is about 1 μB at most, and with six it is zero, so a larger spin here doesn't mean a larger real moment.", "Plutonium has no stable isotope, so this crystal is radioactive.", "With spin–orbit coupling a gap in r²SCAN is usually too narrow, so it needn't be nearer the real one than the gap without.", "r²SCAN can choose the wrong magnetic order, or give one to a crystal that really has none."], "caution": "Some of these results are doubtful; see the notes after them.", "structure": {"cell": {"a": 4.1, "b": 8.184, "c": 6.915}, "sites": [["La", "1a", 0, 0, 0], ["La", "2h", 0.5, 0.2504, 0.3539], ["Pu", "1b", 0, 0.5, 0.0093], ["O", "1c", 0.5, 0, 0.1774], ["O", "1d", 0.5, 0.5, 0.1773], ["O", "2g", 0, 0.2532, 0.1757], ["Cl", "1a", 0, 0, 0.5452], ["Cl", "1b", 0, 0.5, 0.5498], ["Cl", "2h", 0.5, 0.253, 0.8106]], "relaxed_in": "r²SCAN", "before_relaxation": {"source": "a calculated one, made by putting other elements into a structure from the Materials Project or the Crystallography Open Database and relaxing it with the learned potential PET-OMat", "space_group": "Pmm2", "cell": {"a": 4.099, "b": 8.198, "c": 6.956}, "sites": [["La", "1a", 0, 0, 0], ["La", "2h", 0.5, 0.2507, 0.353], ["Pu", "1b", 0, 0.5, 0.0094], ["O", "1c", 0.5, 0, 0.177], ["O", "1d", 0.5, 0.5, 0.1726], ["O", "2g", 0, 0.2547, 0.1769], ["Cl", "1a", 0, 0, 0.5457], ["Cl", "1b", 0, 0.5, 0.5519], ["Cl", "2h", 0.5, 0.2509, 0.8103]]}}, "values": {"formation_energy_eV_per_atom": -3.412, "energy_above_hull_meV_per_atom": 4, "cohesive_energy_eV_per_atom": 6.04, "band_gap_eV": 0.82, "gap_is_direct": false, "least_direct_gap_eV": 0.89, "density_g_per_cm3": 6.2, "volume_Å3_per_atom": 19.34, "magnetic_order": "ferromagnetic", "kind_of_order_is_decided_in_this_method": false, "net_moment_μB_per_formula_unit": 5.0, "formation_energy_with_spin_orbit_eV_per_atom": -3.406, "band_gap_with_spin_orbit_eV": 0.68, "dimensions_of_bonding": 3, "is_polar": true, "nearest_neighbours_Å": {"Pu–O": 2.32, "La–O": 2.38, "La–Cl": 3.15, "Pu–Cl": 3.18}, "neighbours": {"La1 and La2": "4 O at 2.38 to 2.40 Å and 5 Cl at 3.15 to 3.20 Å [1 more Cl at 3.76 to 3.77 Å]", "Pu": "4 O (2 at 2.32 and 2 at 2.36 Å) and 5 Cl (1 at 3.18 and 4 at 3.19 Å) [1 more Cl at 3.74 Å]", "O1": "4 La at 2.39 Å", "O2": "2 Pu at 2.36 Å and 2 La at 2.38 Å", "O3": "1 Pu at 2.32 Å and 3 La (2 at 2.39 and 1 at 2.40 Å)", "Cl1": "5 La (1 at 3.15 and 4 at 3.19 Å)", "Cl2": "1 Pu at 3.18 Å and 4 La at 3.20 Å", "Cl3": "3 La (1 at 3.16 and 2 at 3.19 Å) and 2 Pu at 3.19 Å"}, "shortest_distances_of_other_pairs_Å": {"La–Pu": 3.75, "La–La": 3.79}, "lowest_mixture_of_other_formulas": [{"formula": "LaOCl", "space_group": "P4/nmm", "share_of_atoms": 0.75, "formation_energy_eV_per_atom": -3.51, "structure_is_from": "the Materials Project"}, {"formula": "PuOCl", "space_group": "P4/nmm", "share_of_atoms": 0.25, "formation_energy_eV_per_atom": -3.132, "structure_is_from": "the Materials Project"}], "energy_above_that_mixture_meV_per_atom": 4}, "notes_on_the_results": {"notes": ["Through its 4 O and 5 Cl, La1 shares faces with 2 La and 2 Pu, edges with 8 La, and corners with 4 Pu. Through its 4 O and 5 Cl, La2 shares faces with 4 La, edges with 4 La and 4 Pu, and corners with 4 La. Through its 4 O and 5 Cl, Pu shares faces with 2 La and 2 Pu, edges with 8 La, and corners with 4 La.", "The formation energy is relative to double hcp La, distorted δ-Pu (not its usual form, antiferromagnetic in r²SCAN, unlike the real metal), O₂ molecules and Cl₂ molecules.", "The relaxed crystal is itself among the listed phases, one built by analogy with a form of La₃GdO₄Cl₄.", "The magnetic order is undecided, since the lowest states are too close to rank with confidence.", "The band gap is indirect, from the zone-boundary point k = (0.5, 0, 0.5) to the zone-boundary point k = (0, 0, 0.5). Both edges of the gap belong to the majority spin. The least direct gap within one spin lies at the zone-boundary point k = (0, 0, 0.5). r²SCAN puts the filled 5f levels of plutonium too high and the empty ones too low, so the real gap may be much wider than r²SCAN's, as it was by 1.5 to 2 eV in our tests of three dioxides. Here k is in the reciprocal axes of the conventional cell.", "A run with spin–orbit coupling can settle in several states, so it was started both afresh and from the saved density of a run without the coupling. The start from the density gives the values with the coupling, since it ended 160 meV per Pu atom below the fresh start, which had no gap, or one under 0.05 eV. These starts can't rule out a still lower state. Each run that read the density was on the DFT code, and its time includes a repeat of the run that saved it."]}, "run_times": {"relaxation_and_ground_state": ["r²SCAN single point, 6 runs (12 atoms, spin-polarised): from 30 s (54 k-points) to 87 s (168 k-points) on 4 vCPUs (AMD EPYC), summing to 5.3 min.", "r²SCAN single point, 13 runs (spin-polarised): from 51 s (24 atoms, 48 k-points, light settings) to 5.5 min (24 atoms, 96 k-points) on 16 vCPUs (Intel Xeon), summing to 33 min.", "r²SCAN relaxation, 6 runs (spin-polarised): from 2.2 min (12 atoms, 90 k-points, 7 steps) to 6.0 min (24 atoms, 96 k-points, 2 steps) on 16 vCPUs (Intel Xeon), summing to 25 min.", "r²SCAN single point with band energies, 2 runs (12 atoms, 192 k-points, spin-polarised): 59 s (bands at 8 k-points) and 89 s (bands at 116 k-points) on 16 vCPUs (Intel Xeon).", "r²SCAN single point with band energies (12 atoms, 54 k-points, bands at 18 k-points, spin-polarised): 1.7 min on 4 vCPUs (Intel Xeon).", "r²SCAN+SOC single point with band energies (12 atoms, 54 k-points, bands at 18 k-points): 1.7 min on 16 vCPUs (Intel Xeon).", "r²SCAN+SOC single point with band energies, 2 runs (12 atoms, 54 k-points): 5.3 min (bands at 18 k-points) and 20 min (with a search for the band edges over many further k-points) on 4 vCPUs (Intel Xeon).", "Together these used 19 vCPU-hours."]}}